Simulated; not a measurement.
{"formula": "ZrMo2", "space_group": "P6_3/mmc", "property": "optical response and colour of a metal", "method": {"name": "r²SCAN", "program": "dft", "known_error": "In our tests on 21 metals, its reflectance near 633 nm missed the measured one by 4 percentage points in the median, but by 19 to 28 in copper, TiN and AuAl₂, and in an earlier test by 38 in VN."}, "notes": ["The spectrum is that of independent particles, without local fields or spin–orbit coupling. The free electrons' damping isn't calculated, but taken as 0.1 eV. The transitions between bands are smeared by 0.1 eV, and their lifetimes, which would smooth peaks and dips, are left out.", "A reflectance is a flat surface's at normal incidence, and the colour is that of its mirror reflection in daylight. They and ε are means over polarisations. The film is free-standing and has that mean ε, and the sunlight is AM1.5G. The sphere is far smaller than the wavelength, and a value for a range is a mean over photon energy.", "The lowest plasmon is taken as the first energy at which ε₁ rises through zero with an ε₂ under 2, or under 5 if that zero is sharp. The strongest peak of energy loss can lie far higher. Over 8 eV ε₁ often grazes zero, so the plasmon can be many eV wide, and another zero could have counted. Its energy hasn't been tested against measurement."], "values": {"unscreened_plasma_energy_of_free_electrons_eV": 4.3, "least_unscreened_plasma_energy_over_polarisations_eV": 4.23, "polarisation_of_plasmon_and_onset": "none, as they are those of the mean ε", "lowest_plasmon_eV": 10.16, "interband_onset_eV": null, "reflectance_percent": {"450 nm": 59, "550 nm": 61, "633 nm": 64, "650 nm": 65}, "permittivity_at_633_nm": {"ε1": -5.2, "ε2": 34}, "interband_ε2": {"0.5 eV": 42, "0.75 eV": 63, "1 eV": 63, "1.25 eV": 53, "1.5 eV": 44, "2 eV": 32, "3 eV": 22, "5 eV": 15}, "plasmonic_quality_−ε1/ε2_at_633_nm": 0.15, "colour_CIELAB": {"L*": 82, "a*": 2, "b*": 2, "C*": 3}, "sunlight_absorbed_by_an_opaque_piece_percent": 36, "daylight_through_a_10_nm_film_percent": 15, "width_of_hyperbolic_range_eV": 0.0, "absorption_of_a_small_sphere_in_water_um2_per_um3": {"400 to 700 nm": 9.9, "700 to 1350 nm": 3.0}, "mean_interband_ε2_from_800_to_2500_nm": 55}, "structure": {"cell": {"a": 5.418, "c": 8.624}, "sites": [["Zr", "4f", "1/3", "2/3", 0.0599], ["Mo", "2a", 0, 0, 0], ["Mo", "6h", 0.8308, 0.6616, 0.25]], "relaxed_in": "r²SCAN", "starting_structure": "a calculated one from the Open Quantum Materials Database"}, "ground_state": {"method": "r²SCAN", "program": "dft", "energy_above_hull_meV_per_atom": 26, "magnetic_order": "none"}, "notes_on_the_results": {"notes": ["The free electrons' plasma energy is 4.30 eV (4.3 across c and 4.2 along c). The mean ε₁ first rises through zero at 0.50 eV, but with an ε₂ of 56 that is too damped to count as a plasmon. The lowest zero that is sharp, or has little loss, is the plasmon at 10.16 eV.", "Up to 8 eV, the mean ε₂ of the transitions between bands has local peaks of 65 at 0.9 eV and 16 at 5.2 eV. It is already over 1 at 0.3 eV, the lowest energy that is looked at, so no onset is given. A clear window, in which it stays under 1 just above the plasmon, is looked for only where the plasmon lies under 5 eV.", "At 633 nm, depending on the polarisation, it reflects 65% across c and 63% along c, a contrast of 2 points.", "The absorption of a small sphere of it in water has no strong, clear peak between 0.5 and 5 eV, but rises to 34 μm² per μm³ by 5 eV. The sphere's plasmon needs ε₁ near −3.5 and a small ε₂.", "From 1.01 eV to 1.26 eV, ε₁ is negative for one polarisation and positive for another, and that is the widest of several such stretches. But to count as hyperbolic it has to be larger in size than ε₂ in both, and no such range is 0.05 eV wide. Within that stretch it comes nearest at 1.16 eV, where ε is −2.7 + 52i across c and 19 + 70i along c.", "The remaining notes are on the crystal's structure and ground state.", "The crystal lies 26 meV per atom above another structure of this formula, a measured one (COD 1522745) in space group Fd-3m."]}, "run_times": {"this_property": ["r²SCAN single point with independent-particle optics (12 atoms, 320 k-points, 207 bands, k·p interpolation between the k-points): 99 s on 4 vCPUs (Intel Xeon)."]}}